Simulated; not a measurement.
{"formula": "Tm", "space_group": "P6_3/mmc", "property": "Bader charges", "method": {"name": "r²SCAN, with Bader's analysis of the density", "program": "our DFT code", "known_error": "In our tests on ten compounds of lanthanides with 4f in the core, our DFT code's charge on the lanthanide was 0.03 to 0.08 e higher than VASP's, and no other element's differed by more."}, "notes": ["A Bader charge is not an oxidation state: in a salt it's usually smaller, and in an alloy it also counts how the atoms share the space.", "Our own script averages the atoms' charges, and gives any maximum of the density on a bond between two like atoms of a non-metal or metalloid to those atoms.", "Electrons between the atoms, as in an electride, count as an atom's unless the density has a maximum there.", "The remaining notes are on the crystal's structure and ground state.", "Tm is calculated as trivalent, with its 4f electrons held in the core, so their moment and levels are left out. Its PAW file is pslibrary's, regenerated with an added f projector that was set by agreement with VASP.", "r²SCAN can give a metal moments that are too large, or that the real one lacks, and can choose the wrong order."], "structure": {"cell": {"a": 3.529, "c": 5.669}, "sites": [["Tm", "2c", "1/3", "2/3", 0.25]], "relaxed_in": "r²SCAN", "starting_structure": "a measured one from the Crystallography Open Database"}, "values": {"mean_charges_e": {"Tm": 0.04}, "mean_basin_volumes_Å3": {"Tm": 30.2}, "electrons_outside_the_atoms_per_formula_unit": 0.04}, "ground_state": {"method": "r²SCAN", "program": "our DFT code", "energy_above_hull_meV_per_atom": 0, "magnetic_order_without_4f_moments": "ferromagnetic"}, "notes_on_the_results": {"notes": ["The density has maxima away from the nuclei, whose 0.04 electrons per formula unit belong to no atom."]}, "run_times": {"this_property": ["Our DFT code, r²SCAN single point with Bader charges (2 atoms, 4,332 k-points, spin-polarised): 36 s on 4 vCPUs (AMD EPYC)."]}}